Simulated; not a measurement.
{"formula": "Pt2AuGe4", "space_group": "C2/m", "property": "Bader charges", "method": {"name": "r²SCAN, with Bader's analysis of the density", "program": "our DFT code", "known_error": "In our tests on over 100 crystals, our DFT code's and VASP's mean charges of an element differed by 0.01 e in the median, and by about 0.3 e at most, in perchlorates, where our DFT code's match a calculation with all the electrons."}, "notes": ["Sites are numbered by element in the order of the structure's list, and are given only where an element's atoms differ by 0.05 e or more.", "A Bader charge is not an oxidation state: in a salt it's usually smaller, and in an alloy it also counts how the atoms share the space.", "Our own script averages the atoms' charges, and gives any maximum of the density on a bond between two like atoms of a non-metal or metalloid to those atoms.", "Electrons between the atoms, as in an electride, count as an atom's unless the density has a maximum there.", "The values leave out spin–orbit coupling."], "values": {"mean_charges_e": {"Pt": -0.92, "Au": -0.4, "Ge": 0.56}, "charges_of_unlike_sites_e": {"Ge1": 0.61, "Ge2": 0.51}, "mean_basin_volumes_Å3": {"Pt": 21.0, "Au": 22.9, "Ge": 16.1}}, "structure": {"cell": {"a": 7.269, "b": 4.022, "c": 9.341, "beta": 108.9}, "sites": [["Pt", "4i", 0.0747, 0, 0.3066], ["Au", "2a", 0, 0, 0], ["Ge", "4i", 0.2084, 0, 0.5964], ["Ge", "4i", 0.3651, 0, 0.1704]], "relaxed_in": "r²SCAN", "starting_structure": "a calculated one from the Alexandria database"}, "ground_state": {"method": "r²SCAN", "program": "our DFT code", "energy_above_hull_meV_per_atom": 60, "magnetic_order": "none"}, "run_times": {"this_property": ["Our DFT code, r²SCAN single point with Bader charges (7 atoms, 720 k-points): 12 s on 16 vCPUs (AMD EPYC)."]}}